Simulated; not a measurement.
{"formula": "La2RhPd3Si4", "space_group": "P-4m2", "property": "electric field gradients and quadrupole couplings", "method": {"name": "r²SCAN", "program": "our DFT code", "known_error": "In our tests on 74 crystals, 83 quadrupole couplings of various elements lay typically 10% from the measured ones, and within 25% four times in five, though small ones can be far off."}, "notes": ["The gradients are for atoms at rest. Vzz is the tensor's principal value of largest size. A coupling is the size of eQVzz/h, for the isotope's tabulated quadrupole moment Q (Stone, IAEA, INDC(NDS)-0833, 2021). A site's number counts its element's sites in the structure's order."], "caution": "Some of these results are doubtful; see the notes after them.", "values": {"sites": {"La": {"Vzz_1e21_V_per_m2": 3.23, "asymmetry": 0.52, "Vzz_axis": "along c", "isotope": "139La", "quadrupole_coupling_size_MHz": 16.1, "highest_NQR_line_MHz": 3.35}, "Rh": {"Vzz_1e21_V_per_m2": -3.71, "asymmetry": 0.0}, "Pd1": {"Vzz_1e21_V_per_m2": 2.35, "asymmetry": 0.0, "isotope": "105Pd", "quadrupole_coupling_size_MHz": 37.5, "highest_NQR_line_MHz": 11.3}, "Pd2": {"Vzz_1e21_V_per_m2": -0.34, "asymmetry": 0.91, "isotope": "105Pd", "quadrupole_coupling_size_MHz": 5.37, "highest_NQR_line_MHz": 1.44}, "Si1": {"Vzz_1e21_V_per_m2": -4.23, "asymmetry": 0.0}, "Si2": {"Vzz_1e21_V_per_m2": -4.23, "asymmetry": 0.0}, "Si3": {"Vzz_1e21_V_per_m2": 0.77, "asymmetry": 0.63}}}, "structure": {"cell": {"a": 4.243, "c": 10.066}, "sites": [["La", "2g", 0, 0.5, 0.2566], ["Rh", "1a", 0, 0, 0], ["Pd", "1b", 0.5, 0.5, 0], ["Pd", "2g", 0, 0.5, 0.6238], ["Si", "1c", 0.5, 0.5, 0.5], ["Si", "1d", 0, 0, 0.5], ["Si", "2g", 0, 0.5, 0.8754]], "relaxed_in": "r²SCAN", "starting_structure": "a calculated one from the Alexandria database"}, "ground_state": {"method": "r²SCAN", "program": "our DFT code", "energy_above_hull_meV_per_atom": 39, "magnetic_order": "none"}, "notes_on_the_results": {"notes": ["The gradient at Pd1 and Pd2 is what is left of large parts that cancel. In our repeats of gradients over 0.3 × 10²¹ V/m² that passed our other checks, our DFT code's and VASP's sizes differed by over a quarter at 3 of 36 sites of Pd and 12 of 55 of Pt.", "At Rh, Pd1, Pd2, Si1, Si2 and Si3, a coarser mesh of k-points may change the gradient by up to a quarter, or by 0.04 × 10²¹ V/m² where it is small.", "Where the asymmetry is near 1, Vzz's sign and axis say little."]}, "run_times": {"this_property": ["Our DFT code, r²SCAN single point with electric field gradients (10 atoms, 2,250 k-points): 33 s on 16 vCPUs (AMD EPYC).", "Our DFT code, r²SCAN single point with electric field gradients (10 atoms, 1,024 k-points): 61 s on 4 vCPUs (Intel Xeon).", "Together these used 13 vCPU-minutes."]}}